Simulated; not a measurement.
{"formula": "RbK2VSe4", "space_group": "I-42m", "property": "spin–orbit splittings at the band edges", "method": {"name": "r²SCAN with spin–orbit coupling", "program": "dft", "known_error": "In our tests on 11 semiconductors with no atom heavier than tellurium, r²SCAN's split-off energies were typically 5% under the measured ones (in Carrier and Wei, arXiv:cond-mat/0403409), while its gaps are usually too narrow, and its spin splittings have had only one test against measurement (Sakano et al., arXiv:1205.3005)."}, "notes": ["The bands, and so the gap, were made self-consistent with spin–orbit coupling, with no atom moved.", "Coordinates of k are in the reciprocal axes of the conventional cell.", "The remaining notes are on the crystal's structure and ground state.", "The gap in r²SCAN+rVV10 is typically 20 to 30% too narrow, by our tests."], "structure": {"cell": {"a": 7.846, "c": 8.15}, "sites": [["Rb", "2a", 0, 0, 0], ["K", "4c", 0, 0.5, 0], ["V", "2b", 0, 0, 0.5], ["Se", "8i", 0.1689, 0.1689, 0.3386]], "relaxed_in": "r²SCAN+rVV10", "starting_structure": "a calculated one from the Open Quantum Materials Database"}, "values": {"r²SCAN_gap_without_the_coupling_eV": 1.32, "r²SCAN_gap_with_the_coupling_eV": 1.27, "valence_top_at": "zone-boundary point k = (0, 0, 1)", "conduction_bottom_at": "zone-boundary point k = (0, 0, 1)", "valence_split_off_energy_eV": 0.19, "valence_spin_splitting_meV": 0, "valence_spin_splitting_coefficient_α_eV_Å": 0.06, "conduction_spin_splitting_meV": 0, "conduction_spin_splitting_coefficient_α_eV_Å": "under 0.05"}, "ground_state": {"method": "r²SCAN+rVV10", "program": "dft", "energy_above_hull_meV_per_atom": 54, "magnetic_order": "none"}, "notes_on_the_results": {"notes": ["Without the coupling, the valence edge at the zone-boundary point k = (0, 0, 1) has three levels within 67 meV. With it, the second pair of levels there lies 49 meV lower than the first, and the third 223 meV lower. That fits one threefold level which the crystal field has split, with a split-off energy of 191 meV, though the levels' orbitals weren't examined.", "Without the coupling, the conduction edge isn't a threefold level that lies clear of the other bands, so it gets no split-off energy.", "Spins at the valence edge: the band's two branches lie within 1 meV of each other. Near the zone-boundary point k = (0, 0, 1) they part by 2αk, with a linear coefficient α of 0.06 eV Å across [0 0 1] and next to nothing along it. The spins turn the opposite way to k as k goes round the point, in Dresselhaus's pattern. Their component along any one axis makes up at most 50% of their squared length, with each direction of k weighted by its splitting squared. Rashba's pattern makes up 0% of the spins' squared length, with the same weights.", "Spins at the conduction edge: the band's two branches lie within 1 meV of each other. Near the zone-boundary point k = (0, 0, 1) they have no splitting that is linear in k, or one with a coefficient under 0.05 eV Å. The fit gives about 0.026, which is too small to be resolved here."]}, "run_times": {"this_property": ["r²SCAN single point, 2 runs (8 atoms): 10 s (32 k-points) and 21 s (192 k-points) on 4 vCPUs (Intel Xeon).", "r²SCAN single point with band energies, 2 runs (8 atoms, 32 k-points): 12 s (bands at 3 k-points) and 16 s (bands at 34 k-points) on 4 vCPUs (Intel Xeon).", "r²SCAN+SOC single point with band energies (8 atoms, 32 k-points, with a search for the band edges over many further k-points): 27 s on 16 vCPUs (Intel Xeon).", "Together these used 11 vCPU-minutes."]}}